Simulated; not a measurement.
{"formula": "MgN2I2", "space_group": "C2/m", "property": "effective masses", "method": {"name": "r²SCAN+rVV10 without spin–orbit coupling or phonons, as the bare bands' conductivity masses, averaged over each edge's carriers at 300 K", "program": "The DFT code and BoltzTraP2 26.3.1", "known_error": "In our tests against HSE06 with spin–orbit coupling, r²SCAN's mean masses were 8% off for the electrons of 12 semiconductors and 13% off for the holes of nine, which were mostly too light."}, "notes": ["The layers lie in the ab plane.", "A carrier's mass is the harmonic mean over directions.", "The distance to the next band is the least at one k-point, among the states within 0.1 eV of the edge.", "Spin–orbit coupling on its heavy atoms can change the masses markedly.", "Values are capped at 50 mₑ. A heavier mass is only rough, and the interpolation's noise can make it far too light.", "Coordinates of k are in the reciprocal axes of the conventional cell.", "The remaining notes are on the crystal's structure and ground state.", "The gap in r²SCAN+rVV10 is typically 20 to 30% too narrow, by our tests.", "With spin–orbit coupling a gap in r²SCAN+rVV10 is usually too narrow, so it needn't be nearer the real one than the gap without."], "structure": {"cell": {"a": 7.175, "b": 4.149, "c": 10.142, "beta": 98}, "sites": [["Mg", "2a", 0, 0, 0], ["N", "4i", 0.0603, 0, 0.4724], ["I", "4i", 0.366, 0, 0.1664]], "relaxed_in": "r²SCAN+rVV10", "starting_structure": "a calculated one from the Alexandria database"}, "values": {"electron_mass_mₑ": 0.62, "electron_masses_by_direction_mₑ": {"along a": 0.4, "along b": 0.55, "normal to the ab plane": 1.9}, "electron_mass_within_layers_mₑ": 0.47, "electron_density_of_states_mass_mₑ": 1.2, "effective_density_of_conduction_states_at_300_K_per_cm3": 3.5e+19, "conduction_bottom_at": "zone-boundary point k = (0.5, 0.5, 0)", "distance_to_the_next_conduction_band_eV": 0.21, "hole_mass_mₑ": 2.0, "hole_masses_by_direction_mₑ": {"along a": 1.3, "along b": 1.4, "normal to the ab plane": "over 50"}, "hole_mass_within_layers_mₑ": 1.3, "hole_density_of_states_mass_mₑ": 5.2, "effective_density_of_valence_states_at_300_K_per_cm3": 3e+20, "valence_top_at": "Γ", "distance_to_the_next_valence_band_eV": 0.0}, "ground_state": {"method": "r²SCAN+rVV10", "program": "dft", "energy_above_hull_meV_per_atom": 11, "magnetic_order": "none"}, "notes_on_the_results": {"notes": ["Holes, whose edge lies at Γ: 1.28 mₑ along a, 1.35 along b and over 540 normal to the ab plane, with a harmonic mean of 1.97. Within the layers the mass runs from 1.28 mₑ along a to 1.35 along b, with a harmonic mean of 1.32. Their density-of-states mass, with all bands and valleys, is 5.17 mₑ. At the edge's own wavevector, the next band lies 0.01 eV lower. Among the states within 0.1 eV of the edge, that vertical distance falls to zero."]}, "run_times": {"this_property": ["r²SCAN+rVV10 single point with band energies (5 atoms, 72 k-points, bands at 105 k-points): 17 s on 4 vCPUs (Intel Xeon).", "r²SCAN+rVV10 single point with band energies, 4 runs (5 atoms, 72 k-points): from 9 s (bands at 320 k-points) to 12 s (bands at 300 k-points) on 16 vCPUs (Intel Xeon), summing to 41 s.", "BoltzTraP2, band interpolation and Boltzmann transport (5 atoms, 6 bands, 621 irreducible k-points): 9 s on 4 vCPUs (AMD EPYC).", "Together these used 13 vCPU-minutes."]}}